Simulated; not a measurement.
{"formula": "SrTi2Pt2", "space_group": "I4/mmm", "property": "electric field gradients and quadrupole couplings", "method": {"name": "r²SCAN", "program": "dft", "known_error": "These runs use's own PAW data, which differ from the ground state's."}, "notes": ["The gradients are for atoms at rest. Vzz is the tensor's principal value of largest size. A coupling is the size of eQVzz/h, for the isotope's tabulated quadrupole moment Q (Stone, IAEA, INDC(NDS)-0833, 2021).", "Spin–orbit coupling is left out, which can move the gradients at and beside Pt. In our tests it moved some heavy elements' by next to nothing, and Bi's in Bi₂Se₃ by over half.", "We haven't compared a gradient at Pt with measurement, so the known error doesn't cover it."], "caution": "Some of these results are doubtful; see the notes after them.", "structure": {"cell": {"a": 4.428, "c": 10.671}, "sites": [["Sr", "2a", 0, 0, 0], ["Ti", "4d", 0, 0.5, 0.25], ["Pt", "4e", 0, 0, 0.3719]], "relaxed_in": "r²SCAN", "starting_structure": "a calculated one from the Alexandria database"}, "values": {"sites": {"Sr": {"Vzz_1e21_V_per_m2": 4.12, "asymmetry": 0.0, "isotope": "87Sr", "quadrupole_coupling_size_MHz": 30.4, "highest_NQR_line_MHz": 5.06}, "Ti": {"Vzz_1e21_V_per_m2": 3.84, "asymmetry": 0.0, "isotope": "49Ti", "quadrupole_coupling_size_MHz": 22.9, "highest_NQR_line_MHz": 4.91}, "Pt": {"Vzz_1e21_V_per_m2": -23.0, "asymmetry": 0.0, "Vzz_axis": "along c (towards a neighbouring Pt)"}}}, "ground_state": {"method": "r²SCAN", "program": "dft", "energy_above_hull_meV_per_atom": 25, "magnetic_order": "none"}, "notes_on_the_results": {"notes": ["By Löwdin's projections in the DFT code, Pt's d orbitals hold 8.88 electrons, and dxy + dx²−y² − (dxz + dyz)/2 − dz² is 0.00, with z along the axis of Vzz. These counts move charge from anions to cations, so they compare only between sites with like neighbours, and to about 0.03 electron. A positive imbalance makes Vzz more positive, but uneven p orbitals, which aren't counted, often outweigh it.", "The gradient at Pt is what is left of large parts that cancel.", "At Sr and Ti, a coarser mesh of k-points may change the gradient by up to a quarter, or by 0.04 × 10²¹ V/m² where it is small."]}, "run_times": {"this_property": ["r²SCAN single point with electric field gradients (5 atoms, 4,000 k-points): 36 s on 4 vCPUs (Intel Xeon).", "r²SCAN single point with electric field gradients on a coarser k-mesh as a check (5 atoms, 1,728 k-points): 38 s on 4 vCPUs (Intel Xeon).", "r²SCAN single point (5 atoms, 864 k-points): 12 s on 4 vCPUs (AMD EPYC).", "Together these used 5.7 vCPU-minutes."]}}